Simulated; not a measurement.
{"step": "(MeCp)* → cyclo[C(CH2)CHCHCHCH]* + H*", "abbreviations": {"MeCp": "methylcyclopentadienyl, C6H7"}, "face": "PtSi(011)", "about": "Part of a network of reactions for the thermal atomic layer deposition of PtSi on itself. The slab was cut from the crystal at rev-vdW-DF2's lattice (a = 5.657, b = 3.626, c = 5.967 Å), and is 8.2 Å thick, with its lowest 50% of atoms held and Si outermost. In rev-vdW-DF2 it had the lowest surface energy of 37 endings of 9 low-index faces that aren't polar, each in its smallest cell, at chemical potentials midway between those of the film's equilibria with its two neighbouring solids. In rev-vdW-DF2's tests of this slab with Cl, CO and an adatom, a finer k-mesh than the energies' moved an energy of adsorption by up to 0.02 eV (1.4%), and more held layers by 0.11 eV (9.7%), where the percentages are of those energies' mean size.", "method": "Plane-wave PAW DFT in our DFT code. rev-vdW-DF2 made the structures and vibrations, from starts that learned potentials proposed, and r²SCAN+rVV10, optB88-vdW and RPBE are single points on those structures. optB88-vdW is close kin to rev-vdW-DF2, so their agreement shows little, and RPBE has no dispersion, so it binds large fragments too weakly. A star marks what is adsorbed. Each fragment is alone in its cell on a clean face, where a film that grows is crowded and rough. Energies are electronic, with no zero-point energy unless they say so. The slab is Pt48Si48, with its lowest 48 atoms held, in a cell of 1.58 nm² by 25 Å, with a dipole correction. Its k-mesh is 2×2 shifted for structures and 2×2 shifted for energies, which are extrapolated from a Gaussian smearing of 0.2 eV. Each energy had a search for lower electronic states. rev-vdW-DF2's also tested for a magnet, and the other methods have spin only where it found one. Wavenumbers are with the slab held still, so by the reduced mass the stretch of a bond to one of its atoms is too low, by up to about half where that atom is much the lighter. Reactants and products are each at their lowest found, and apart, from runs that aren't among those timed here. Atoms count as bonded within 1.22 times the sum of their covalent radii plus 0.1 Å, and hollows of different stacking aren't told apart.", "search": "The learned potential PET-MAD began 18 scans and 40 guesses with the bonds half made, and refined the lowest, which it also tried at 24 other places. Another learned potential climbed from 32 copies of the lowest tops. DFT tried 4 of the lowest paths, and a lower one may exist. Moves between sites and conformers are taken to be faster than the step. One calculator jumped between all these structures, which is the likely cause of any warning on its trajectory's energy.", "known_errors": ["Against 15 barriers of small molecules on Ru, Rh, Ir and NiAl, derived from measurements (three are those of functionals that match molecular beams, one of them RPBE), the mean absolute error was 0.41 eV (46% of the mean size) in rev-vdW-DF2, 0.50 (55%) in r²SCAN+rVV10, 0.35 (39%) in optB88-vdW and 0.16 (18%) in RPBE. On average rev-vdW-DF2 put the 7 from the gas 0.56 eV (77%) too low, the 5 splittings on the surface 0.29 eV (31%) too low and the 3 recombinations 0.28 eV (22%) too high. In rev-vdW-DF2, 29 differences between them of over 0.2 eV (0.87 on average) were 58% off, and 86% had the right sign. So rev-vdW-DF2 missed our pass mark (0.2 eV and 25%, with differences under 50% off and 85% right in sign). RPBE met it. Trends between faces are barely tested. No measured case had a halogen, a precursor or a large ligand, or was on Mo or a silicide.", "A random 162 steps were searched again on PET-MAD alone, about three times as hard and from another seed. In rev-vdW-DF2 its top was over 0.1 eV lower (about 14% of a typical barrier) in 24, and that much higher in 11. Only 10 of the lower ones were converged saddles that lead to the products, and those were at most 0.5 eV lower.", "As a test of the program alone, VASP made r²SCAN+rVV10 single points on the same structures for 1099 steps of smaller fragments without spin. Its barriers differed from our DFT code's by a mean 0.004 eV (0.6% of their mean size), and by at most 0.03."], "outcome": "The top is a saddle that was converged on DFT's forces, with a negative curvature along its mode. DFT relaxations from its two sides gave the structures before and after it. Those could stop at 0.05 eV/Å, so either may be a shelf and no true minimum.", "top_above_the_reactants_eV": {"rev-vdW-DF2": 0.9, "r²SCAN+rVV10": 0.95, "optB88-vdW": 0.8, "RPBE": 0.88, "range": "0.15 eV, 17% of their mean size (0.15 eV without RPBE)"}, "reaction_energy_eV": {"rev-vdW-DF2": -0.71, "r²SCAN+rVV10": -0.91, "optB88-vdW": -0.75, "RPBE": -0.6, "range": "0.31 eV, 42% of their mean size (0.20 eV without RPBE)", "signs": "agree"}, "rates": {"about": "By transition-state theory, at kT/h over the highest in free energy of the top and the two sides, with no tunnelling, diffusion or count of equivalent paths. Where two fragments meet, a constant is per site, and is to be multiplied by both coverages. The adsorbate's atoms vibrate harmonically on a rigid slab, with imaginary modes and those under 50 cm⁻¹ raised to that, which understates the entropy of what is loosely bound.", "°C": [200, 300, 400], "forward": {"rev-vdW-DF2_zero_point_change_to_the_top_eV": -0.12, "rev-vdW-DF2_prefactor_over_the_top_at_300_°C_per_s": "1.8e+13", "log10_rate_constant_per_s": {"rev-vdW-DF2": [4.9, 6.5, 7.5], "r²SCAN+rVV10": [4.4, 6.0, 7.2], "optB88-vdW": [6.0, 7.3, 8.3], "RPBE": [5.1, 6.6, 7.6], "range": [1.6, 1.3, 1.1], "range_without_RPBE": [1.6, 1.3, 1.1]}}, "backward": {"rev-vdW-DF2_zero_point_change_to_the_top_eV": -0.07, "rev-vdW-DF2_prefactor_over_the_top_at_300_°C_per_s": "3.5e+13", "log10_rate_constant_per_s": {"rev-vdW-DF2": [-2.9, 0.0, 2.1], "r²SCAN+rVV10": [-5.6, -2.2, 0.2], "optB88-vdW": [-2.3, 0.6, 2.6], "RPBE": [-1.7, 1.0, 3.0], "range": [3.9, 3.2, 2.8], "range_without_RPBE": [3.3, 2.8, 2.4]}}}, "in_rev-vdW-DF2": {"apart": {"(MeCp)*": "C to 1 Si (×2); C to 1 Pt", "cyclo[C(CH2)CHCHCHCH]*": "C to 1 Si (×2)", "H*": "H to 1 Si"}, "along_the_path": {"before": {"eV_against_the_top_on_the_structures_mesh": -0.76, "parting_C1–H4_Å": 1.1, "bonded": "C to 1 Si"}, "top": {"eV_against_the_top_on_the_structures_mesh": 0.0, "parting_C1–H4_Å": 1.79, "bonded": "H to 1 Si; C to 1 Si"}, "after": {"eV_against_the_top_on_the_structures_mesh": -0.04, "parting_C1–H4_Å": 2.5, "bonded": "H to 1 Si; C to 1 Si"}}, "at_the_top": {"bonds_to_the_slab_Å": {"H4–Si(s)": [1.55], "C12–Si(s)": [2.0]}, "own_bonds_Å": {"C1–C5": 1.38, "C5–C6": 1.42, "C6–C8": 1.41, "C8–C10": 1.39, "C5–C12": 1.5, "C10–C12": 1.46}, "bader_charge_e": -0.79, "bader_charges_e": {"C1": -0.04, "C5": -0.0, "C6": -0.04, "C8": -0.01, "C10": -0.04, "C12": -0.52}, "work_function_eV": {"clean": 5.07, "with_it": 4.46}, "largest_move_of_a_slab_atom_Å": 0.11, "wavenumbers_cm-1": "351i 60 66 102 123 206 301 352 409 547 568 626 680 739 779 803 836 887 892 915 917 961 997 1047 1085 1203 1248 1305 1372 1398 1445 1499 1716 3011 3052 3113 3124 3136 3143", "structure_Å": "C1 0.00 0.00 2.77; H2 -0.63 -0.68 3.34; H3 1.07 -0.21 2.76; H4 -0.30 -1.12 1.41; C5 -0.49 1.24 2.41; C6 -1.84 1.67 2.48; H7 -2.68 1.03 2.70; C8 -1.89 3.07 2.30; H9 -2.79 3.68 2.34; C10 -0.61 3.55 2.05; H11 -0.33 4.59 1.89; C12 0.31 2.42 1.93; H13 1.34 2.54 2.30; Si(s) -0.61 -1.15 -0.11; Si(s) 0.56 2.22 -0.05"}}, "run_times": ["a search for a fragment's poses with the learned potential PET-MAD (109 atoms): 1,059 s on 16 vCPUs (AMD EPYC).", "a search for a step's saddles with the learned potential PET-MAD (109 atoms): 877 s on 16 vCPUs (AMD EPYC).", "rev-vdW-DF2 search for a saddle and its ends in our DFT code, with the learned potential PET-MAD choosing the steps, 2 runs (109 atoms): 654 to 1,180 s each on 16 vCPUs (AMD EPYC).", "rev-vdW-DF2 relaxation of a slab in our DFT code (96 atoms): 43 s on 16 vCPUs (AMD EPYC).", "rev-vdW-DF2 single point on a slab in our DFT code, with a search for lower electronic states, 3 runs (96 to 109 atoms): 25 to 504 s each on 16 vCPUs (AMD EPYC).", "r²SCAN+rVV10 single point on a slab in our DFT code, with a search for lower electronic states, 2 runs (96 to 109 atoms): 137 to 159 s each on 16 vCPUs (AMD EPYC).", "optB88-vdW single point on a slab in our DFT code, with a search for lower electronic states, 2 runs (96 to 109 atoms): 42 to 74 s each on 16 vCPUs (AMD EPYC, Intel Xeon).", "RPBE single point on a slab in our DFT code, with a search for lower electronic states, 2 runs (96 to 109 atoms): 25 to 29 s each on 16 vCPUs (AMD EPYC).", "searches for saddles and their ends with a learned potential, and not DFT (109 atoms): 10 s on one shared H100.", "rev-vdW-DF2 force constants of an adsorbate by finite differences in our DFT code, 3 runs (109 atoms): 801 to 1,061 s each on 16 vCPUs (Intel Xeon)."]}